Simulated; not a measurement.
{"material": "amorphous Ga₆₆Zn₁₈In₈Sn₈ oxide", "nominal_atomic_percent": {"Ga": 26.94, "In": 3.27, "O": 59.18, "Sn": 3.27, "Zn": 7.35}, "how_its_cells_were_made": "The learned potential PET-MAD-S 1.6 cooled 6 melts of about 100 atoms (starting temperature 2900 to 3300 K) at 64 to 200 K/ps, with its pressure corrected to DFT's, to 45% of their starting temperature, and then to 300 K in a few ps. VASP, in r²SCAN+rVV10 without spin, then relaxed each glass's atoms and volume at 0 K. Springs kept the hot anions from pairing. So fast a quench leaves more disorder than a real glass has, and the composition may really crystallise or unmix.", "cells": 6, "density": {"method": "The volume that VASP's r²SCAN+rVV10 gave after the learned potential's quench.", "known_error": "It was 4% from the measured density (root mean square) in 45 oxide glasses and dense films.", "g_per_cm3": 5.59}, "thermal_conductivity": {"method": "Calculated by the harmonic theory of Allen and Feldman, in r²SCAN+rVV10 without spin, by our plane-wave PAW DFT code. That relaxed each cell's atoms again at its volume, to 0.003 eV/Å, and found its force constants by perturbation theory, at 500 eV and Γ. They were interpolated to 4×4×4 wavevectors, with the long-ranged forces of the Born charges. A mode's diffusivity sums its couplings to the others by the heat flux, and we gave that sum's delta function a Gaussian's standard deviation of 1 to 1.1 meV, which is four spacings of the lower half of the modes. The modes have Bose–Einstein statistics, and the structure is frozen at every temperature. Anharmonicity, the long free paths of sound waves, any electrons' heat and a film's interfaces are left out.", "known_error": "It usually reads low, and it failed its check on films. For about 55 bulk oxide glasses at room temperature, it gave a median 0.8 of the measured value, and 0.65 to 1.1 for eight in ten. About a quarter of those were measured as diffusivities, which we multiplied by our own heat capacities. For 19 oxide and nitride films the median was 0.8 too, but that range was 0.5 to 1.6, and it predicted the changes between one laboratory's films no better than assuming none. In–Zn and In–Ga–Zn oxides read 0.45 to 0.75, and no oxide of Hf or Zr could be checked. Other temperatures are nearly unchecked, and the cold values can be much lower still, as Si₃N₄'s was at 100 K.", "numerical_tests": "In tests on three to fourteen oxide cells each, other k-points, a higher cutoff or HSE06 moved the value at 300 K by under 2%. Twice the atoms moved Al₂O₃'s by 2%, and SiO₂'s by −1 ± 8%. VASP's force constants, with our own sum, agreed within 3% in two cells.", "cautions": ["Some of these results are doubtful; see the notes after them."], "at_300_k_w_per_m_k": 0.828, "its_standard_error_over_the_cells": 0.02, "by_cell_at_300_k_w_per_m_k": {"1": 0.872, "2": 0.866, "3": 0.864, "4": 0.797, "5": 0.787, "6": 0.783}, "thermal_diffusivity_at_300_k_mm2_per_s": 0.32, "by_temperature_w_per_m_k": {"100 K": 0.465, "150 K": 0.613, "200 K": 0.712, "250 K": 0.78, "300 K": 0.828, "400 K": 0.887, "500 K": 0.92, "600 K": 0.94}, "notes_on_the_results": {"cautions": ["In cell 3, some interpolated modes away from Γ are imaginary, and are left out."]}}, "minimum_thermal_conductivity": {"method": "Cahill and Pohl's formula, for comparison, with the speeds of sound from Voigt's averages of VASP's r²SCAN+rVV10 elastic constants. For those a learned potential proposed how the ions follow a strain.", "known_error": "For about 75 oxides and nitrides, the value at 300 K was a median 1.0 times the measured one, and 0.7 to 1.6 for eight in ten. Such cells' Young's moduli average about a fifth under the measured ones, so the speeds are probably a tenth low.", "longitudinal_and_transverse_speeds_km_per_s": [5.21, 2.71], "at_300_k_w_per_m_k": 0.99, "at_high_temperature_w_per_m_k": 1.1}, "thermodynamics": {"method": "Our harmonic sums over the same r²SCAN+rVV10 modes of our DFT code, at constant volume.", "known_error": "They weren't checked against measurements. They leave out anharmonicity, expansion, the glass transition and the configurational entropy.", "heat_capacity_j_per_g_k": {"100 K": 0.199, "150 K": 0.293, "200 K": 0.366, "250 K": 0.421, "300 K": 0.463, "400 K": 0.516, "500 K": 0.546, "600 K": 0.565}, "vibrational_entropy_at_300_k_j_per_k_and_mole_of_atoms": 20.2, "zero_point_energy_mev_per_atom": 68.2}, "vibrations": {"method": "Our sums over the same harmonic r²SCAN+rVV10 modes and Allen–Feldman diffusivities of our DFT code, with the cells pooled. A participation ratio is 1 where all atoms share a mode's energy equally.", "known_error": "They weren't checked against measurements. In four cells of various glasses, VASP's wavenumbers agreed within about 5 cm⁻¹ (root mean square). So small a cell describes the lowest band poorly, and overstates a localised mode's participation ratio.", "columns": ["per cent of the modes", "their mean diffusivity in mm²/s", "per cent of the conductivity at 300 K", "their mean participation ratio at Γ", "per cent of the infrared intensity at Γ, by the Born charges of every cell"], "by_wavenumber_per_cm": {"0 to 50": [1.5, 0.954, 5.9, 0.18, 0.2], "50 to 100": [7.4, 0.5, 15.2, 0.29, 1.0], "100 to 150": [10.8, 0.435, 18.8, 0.36, 1.8], "150 to 200": [10.2, 0.398, 15.8, 0.41, 3.4], "200 to 250": [8.9, 0.342, 11.5, 0.42, 5.5], "250 to 300": [8.3, 0.284, 8.4, 0.42, 5.8], "300 to 350": [6.9, 0.222, 5.2, 0.37, 7.1], "350 to 400": [5.4, 0.186, 3.2, 0.28, 7.6], "400 to 450": [4.5, 0.172, 2.3, 0.21, 8.9], "450 to 500": [5.1, 0.188, 2.6, 0.21, 13.8], "500 to 550": [5.6, 0.201, 2.8, 0.22, 12.6], "550 to 600": [5.6, 0.205, 2.6, 0.22, 10.1], "600 to 650": [5.2, 0.196, 2.1, 0.19, 8.0], "650 to 700": [5.4, 0.187, 1.9, 0.19, 6.9], "700 to 750": [4.2, 0.162, 1.1, 0.14, 3.6], "750 to 800": [3.3, 0.083, 0.4, 0.07, 2.5], "800 to 850": [1.5, 0.032, 0.1, 0.03, 1.0], "850 to 900": [0.2, 0.013, 0.0, 0.03, 0.1]}}, "dielectric_response": {"method": "Perturbation theory in r²SCAN+rVV10 by our DFT code, on a shifted 2×2×2 mesh, with the ions' part from the harmonic modes at Γ. One soft mode can dominate that part in a cell, so these are medians over every cell.", "known_error": "These weren't themselves checked against measurements. In 356 oxide cells both constants were a median 2% above those of a method in VASP, whose static constant erred by about 25% against measured oxides. That one was 1.6 to 1.8 times too high for five of nine films with much La or Zr, and only 0.4 to 0.6 of the four highest measured constants, those of Nb₂O₅, SrTa₂O₆, LaLuO₃ and a bismuth borate.", "electronic_dielectric_constant": 3.82, "static_dielectric_constant": 12.8, "mean_born_charges_e": {"Ga": 2.93, "In": 3.26, "O": -2.0, "Sn": 4.0, "Zn": 2.14}}, "notes_on_the_results": {"remarks": ["1 of the 6 melts showed Bragg peaks at first, and ended amorphous only when cooled again, faster."]}, "run_times": ["r²SCAN+rVV10 relaxation, perturbation theory with a field and Allen–Feldman sums in our DFT code, 6 runs (98 to 101 atoms): 530 to 637 s each on 16 vCPUs (AMD EPYC)."]}